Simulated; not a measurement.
{"formula": "AlAsO4", "space_group": "I4_1md", "property": "elastic stiffness", "method": {"name": "r²SCAN, from the stresses under strains of about 1% with the atoms relaxed, at 0 K", "program": "dft", "known_error": "In our tests of r²SCAN on semiconductors and insulators without moments, the bulk modulus was typically 6% from the measured one (167 crystals), and the shear modulus 4%, mostly too high (57)."}, "notes": ["The constants are the independent ones, in Voigt's notation, with x along a and y in the plane of a and b.", "The first three moduli are a polycrystal's, as Hill's means of Reuss's and Voigt's bounds, and they give the sound speeds and the Debye temperature. The hydrostatic bulk modulus is a single crystal's, in the limit of zero pressure. The minimum conductivity is Cahill's estimate of what vibrations alone would carry in the same solid fully disordered, at high temperature, and isn't the crystal's.", "An elastically stable crystal can still have unstable vibrations.", "The remaining notes are on the crystal's structure and ground state.", "The gap in r²SCAN is typically 20 to 30% too narrow, by our tests."], "caution": "The crystal's structure or ground state is in some doubt; see the notes after the results.", "structure": {"cell": {"a": 6.166, "c": 5.658}, "sites": [["Al", "4a", 0, 0, 0], ["As", "4a", 0, 0, 0.4805], ["O", "8b", 0, 0.1906, 0.7352], ["O", "8b", 0, 0.1954, 0.2514]], "relaxed_in": "r²SCAN", "starting_structure": "a calculated one from the Open Quantum Materials Database"}, "values": {"bulk_modulus_GPa": 233, "shear_modulus_GPa": 152, "young_modulus_GPa": 375, "poisson_ratio": 0.23, "elastically_stable": true, "elastic_constants_GPa": {"C11": 505, "C12": -10.5, "C13": 150, "C33": 546, "C44": 168, "C66": 72.3}, "density_g_per_cm3": 5.12, "hydrostatic_bulk_modulus_GPa": 228, "bulk_modulus_bounds_GPa": [228, 237], "shear_modulus_bounds_GPa": [139, 166], "universal_anisotropy_index": 1.0, "bulk_over_shear_modulus": 1.53, "young_moduli_along_x_y_z_GPa": [458, 458, 455], "linear_compressibilities_along_x_y_z_per_TPa": [1.76, 1.76, 0.86], "longitudinal_sound_speed_km_per_s": 9.23, "transverse_sound_speed_km_per_s": 5.46, "mean_sound_speed_km_per_s": 6.04, "debye_temperature_K": 866, "minimum_lattice_thermal_conductivity_W_per_m_K": 2.6}, "measured": ["Measured on AlAsO4 (trigonal, P3121): bulk modulus 36 GPa.", "Measured on AlAsO4 (low-quartz type, P3121): bulk modulus 36 GPa (single crystal, single-crystal X-ray diffraction in diamond-anvil cell).", "Measured on AlAsO4 (trigonal, P3121): density 3.25 g/cm³ (298 K).", "Measured on AlAsO4 (P3121): density 3.25 g/cm³."], "ground_state": {"method": "r²SCAN", "program": "dft", "energy_above_hull_meV_per_atom": 22, "magnetic_order": "none"}, "notes_on_the_results": {"notes": ["The remaining notes are on the crystal's structure and ground state.", "The crystal lies 22 meV per atom above another structure of this formula, a measured one (COD 9008401) in space group P3_221."]}, "run_times": {"this_property": ["r²SCAN relaxation in a fixed cell for the elastic constants, 3 runs (12 atoms, 192 k-points, 5 steps): 13 to 25 s each on 16 vCPUs (Intel Xeon), summing to 56 s.", "r²SCAN relaxation in a fixed cell for the elastic constants, 2 runs (12 atoms, 192 k-points): 17 s (1 step) and 50 s (5 steps) on 4 vCPUs (Intel Xeon).", "Together these used 19 vCPU-minutes."]}}